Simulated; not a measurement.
{"formula": "C6H13Cl2NO2PtS", "space_group": "P-1", "property": "electric field gradients and quadrupole couplings", "method": {"name": "r²SCAN+rVV10", "program": "dft", "known_error": "In our tests on 74 crystals, 83 quadrupole couplings of various elements lay typically 10% from the measured ones, and within 25% four times in five, though small ones can be far off."}, "notes": ["The gradients are for atoms at rest. Vzz is the tensor's principal value of largest size. A coupling is the size of eQVzz/h, for the isotope's tabulated quadrupole moment Q (Stone, IAEA, INDC(NDS)-0833, 2021). A site's number counts its element's sites in the structure's order.", "Spin–orbit coupling is left out, which can move the gradients at and beside Pt. In our tests it moved some heavy elements' by next to nothing, and Bi's in Bi₂Se₃ by over half.", "Our tests had no ²H, and no ¹⁴N in a molecule. Where water or a CH₃, NH₃ or NH₄ group turns, a measured coupling is an average, and can be far smaller.", "The remaining notes are on the crystal's structure and ground state.", "In a crystal of molecules, the gap in r²SCAN+rVV10 was typically 35 to 45% narrower than by G₀W₀ in our tests."], "caution": "Some of these results are doubtful; see the notes after them.", "structure": {"cell": {"a": 7.82, "b": 8.356, "c": 10.13, "alpha": 106.86, "beta": 103.22, "gamma": 109.97}, "sites": [["N", "2i", 0.0882, 0.2435, 0.3705], ["H", "2i", 0.0189, 0.7246, 0.679], ["H", "2i", -0.0218, 0.2389, 0.5372], ["H", "2i", 0.1908, 0.5541, 0.3094], ["H", "2i", 0.2087, 0.2383, 0.575], ["H", "2i", 0.216, 0.5625, 0.7194], ["H", "2i", 0.203, 0.0769, 0.0982], ["H", "2i", 0.3151, 0.2998, 0.094], ["H", "2i", 0.3542, 0.7688, 0.5995], ["H", "2i", 0.4413, 0.611, 0.3943], ["H", "2i", 0.391, 0.7825, 0.0624], ["H", "2i", 0.461, 0.1797, 0.1355], ["H", "2i", 0.4644, 0.139, 0.7455], ["H", "2i", 0.4725, 0.3379, 0.8822], ["Pt", "2i", -0.0001, 0.0355, 0.7456], ["C", "2i", 0.1217, 0.3016, 0.53], ["C", "2i", 0.2146, 0.508, 0.608], ["C", "2i", 0.2898, 0.6186, 0.5443], ["C", "2i", 0.2949, 0.5403, 0.394], ["C", "2i", 0.3195, 0.1663, 0.0738], ["C", "2i", 0.4774, 0.2041, 0.8599], ["O", "2i", 0.2621, 0.3492, 0.351], ["O", "2i", 0.2777, 0.8732, 0.8555], ["S", "2i", 0.2718, 0.0549, 0.8832], ["Cl", "2i", 0.0918, 0.3471, 0.8777], ["Cl", "2i", 0.2902, 0.9899, 0.4049]], "relaxed_in": "r²SCAN+rVV10", "starting_structure": "a measured one from the Crystallography Open Database"}, "values": {"sites": {"N": {"Vzz_1e21_V_per_m2": 8.63, "asymmetry": 0.49, "isotope": "14N", "quadrupole_coupling_size_MHz": 4.27, "highest_NQR_line_MHz": 3.73}, "H1": {"Vzz_1e21_V_per_m2": 2.87, "asymmetry": 0.1, "isotope": "2H", "quadrupole_coupling_size_MHz": 0.198, "highest_NQR_line_MHz": 0.153}, "H2": {"Vzz_1e21_V_per_m2": 2.58, "asymmetry": 0.07, "isotope": "2H", "quadrupole_coupling_size_MHz": 0.178, "highest_NQR_line_MHz": 0.137}, "H3": {"Vzz_1e21_V_per_m2": 2.52, "asymmetry": 0.07, "isotope": "2H", "quadrupole_coupling_size_MHz": 0.174, "highest_NQR_line_MHz": 0.134}, "H4": {"Vzz_1e21_V_per_m2": 2.66, "asymmetry": 0.06, "isotope": "2H", "quadrupole_coupling_size_MHz": 0.184, "highest_NQR_line_MHz": 0.141}, "H5": {"Vzz_1e21_V_per_m2": 2.85, "asymmetry": 0.04, "isotope": "2H", "quadrupole_coupling_size_MHz": 0.197, "highest_NQR_line_MHz": 0.149}, "H6": {"Vzz_1e21_V_per_m2": 2.68, "asymmetry": 0.04, "isotope": "2H", "quadrupole_coupling_size_MHz": 0.185, "highest_NQR_line_MHz": 0.141}, "H7": {"Vzz_1e21_V_per_m2": 2.79, "asymmetry": 0.03, "isotope": "2H", "quadrupole_coupling_size_MHz": 0.193, "highest_NQR_line_MHz": 0.146}, "H8": {"Vzz_1e21_V_per_m2": 2.88, "asymmetry": 0.05, "isotope": "2H", "quadrupole_coupling_size_MHz": 0.199, "highest_NQR_line_MHz": 0.151}, "H9": {"Vzz_1e21_V_per_m2": 2.71, "asymmetry": 0.07, "isotope": "2H", "quadrupole_coupling_size_MHz": 0.187, "highest_NQR_line_MHz": 0.144}, "H10": {"Vzz_1e21_V_per_m2": 2.69, "asymmetry": 0.03, "isotope": "2H", "quadrupole_coupling_size_MHz": 0.186, "highest_NQR_line_MHz": 0.141}, "H11": {"Vzz_1e21_V_per_m2": 2.69, "asymmetry": 0.03, "isotope": "2H", "quadrupole_coupling_size_MHz": 0.186, "highest_NQR_line_MHz": 0.141}, "H12": {"Vzz_1e21_V_per_m2": 2.69, "asymmetry": 0.05, "isotope": "2H", "quadrupole_coupling_size_MHz": 0.186, "highest_NQR_line_MHz": 0.142}, "H13": {"Vzz_1e21_V_per_m2": 2.78, "asymmetry": 0.04, "isotope": "2H", "quadrupole_coupling_size_MHz": 0.192, "highest_NQR_line_MHz": 0.146}, "Pt": {"Vzz_1e21_V_per_m2": null}, "C1": {"Vzz_1e21_V_per_m2": 3.44, "asymmetry": 0.14}, "C2": {"Vzz_1e21_V_per_m2": 2.37, "asymmetry": 0.74}, "C3": {"Vzz_1e21_V_per_m2": 2.67, "asymmetry": 0.58}, "C4": {"Vzz_1e21_V_per_m2": 4.33, "asymmetry": 0.11}, "C5": {"Vzz_1e21_V_per_m2": 2.76, "asymmetry": 0.14}, "C6": {"Vzz_1e21_V_per_m2": 2.62, "asymmetry": 0.12}, "O1": {"Vzz_1e21_V_per_m2": -24.9, "asymmetry": 0.92, "isotope": "17O", "quadrupole_coupling_size_MHz": 15.4, "highest_NQR_line_MHz": 4.13}, "O2": {"Vzz_1e21_V_per_m2": 15.0, "asymmetry": 0.02, "isotope": "17O", "quadrupole_coupling_size_MHz": 9.28, "highest_NQR_line_MHz": 2.78}, "S": {"Vzz_1e21_V_per_m2": -8.72, "asymmetry": 0.7, "isotope": "33S", "quadrupole_coupling_size_MHz": 14.6, "highest_NQR_line_MHz": 7.89}, "Cl1": {"Vzz_1e21_V_per_m2": 22.2, "asymmetry": 0.12, "Vzz_axis": "towards a neighbouring Pt", "isotope": "35Cl", "quadrupole_coupling_size_MHz": 43.8, "highest_NQR_line_MHz": 22.0}, "Cl2": {"Vzz_1e21_V_per_m2": 18.8, "asymmetry": 0.21, "Vzz_axis": "towards a neighbouring Pt", "isotope": "35Cl", "quadrupole_coupling_size_MHz": 37.1, "highest_NQR_line_MHz": 18.7}}}, "ground_state": {"method": "r²SCAN+rVV10", "program": "dft", "energy_above_hull_meV_per_atom": 299, "magnetic_order": "none"}, "notes_on_the_results": {"notes": ["In 10²¹ V/m², Vzz comes out as +11.4 (asymmetry 0.77) at Pt. That isn't given as a value, since it's what is left of large parts that cancel, on which our codes have disagreed.", "By Löwdin's projections, Cl1's p orbital along the axis of Vzz holds 1.59 electrons, and the two across it 1.96 each on average; Cl2's p orbital along the axis of Vzz holds 1.64 electrons, and the two across it 1.95 each on average. These counts move charge from anions to cations, so they compare only between sites with like neighbours, and to about 0.03 electron. In our tests such counts followed large changes of a gradient, but not always those of about 10%.", "Where the asymmetry is near 1, Vzz's sign and axis say little.", "The remaining notes are on the crystal's structure and ground state.", "Its volume ends 7% smaller than in the measured structure from which it began. The calculation leaves out thermal and zero-point expansion."]}, "run_times": {"this_property": ["r²SCAN+rVV10 single point with electric field gradients (52 atoms, 80 k-points): 23 s on 16 vCPUs (AMD EPYC).", "r²SCAN+rVV10 single point (52 atoms, 80 k-points): 32 s on 16 vCPUs (AMD EPYC).", "Together these used 15 vCPU-minutes."]}}